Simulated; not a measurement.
{"formula": "Sc2HfZrAs4", "space_group": "P2/m", "property": "plasma frequency and Fermi velocity", "method": {"name": "r²SCAN", "program": "The DFT code and BoltzTraP2 26.3.1", "known_error": "In our tests on 28 metals, its plasma frequencies missed the measured ones by 13% in the median and were mostly too high, most of all in the magnets Fe and FeSn, at 1.7 and 2.6 times the measured."}, "notes": ["BoltzTraP2 interpolated the bands from 2610 irreducible k-points. The sums over the Fermi surface are at 300 K, without spin–orbit coupling. The plasma frequency is Drude's, unscreened. All electrons are taken to have one mean free path λ, which isn't calculated. Correlations that make electrons heavier are left out."], "structure": {"cell": {"a": 6.655, "b": 3.842, "c": 6.69, "beta": 109.39}, "sites": [["Sc", "1a", 0, 0, 0], ["Sc", "1e", 0.5, 0.5, 0], ["Hf", "1f", 0, 0.5, 0.5], ["Zr", "1g", 0.5, 0, 0.5], ["As", "2m", 0.2477, 0, 0.7495], ["As", "2n", 0.2476, 0.5, 0.249]], "relaxed_in": "r²SCAN", "starting_structure": "a calculated one from the Alexandria database"}, "values": {"plasma_frequency_eV": 4.83, "rms_fermi_velocity_1e5_m_per_s": 6.59, "resistivity_times_mean_free_path_1e-16_ohm_m2": 14.7, "lowest_plasma_frequency_eV": 4.55, "highest_plasma_frequency_eV": 5.01, "resistivity_times_mean_free_path_along_best_axis_1e-16_ohm_m2": 13.8, "resistivity_times_mean_free_path_along_worst_axis_1e-16_ohm_m2": 16.2}, "ground_state": {"method": "r²SCAN", "program": "dft", "energy_above_hull_meV_per_atom": 17, "magnetic_order": "none"}, "notes_on_the_results": {"notes": ["The plasma frequency is 5.01 eV at 2° from a, 4.93 along b and 4.55 at 2° from the normal to the ab plane, with a root mean square of 4.83. On their own k-mesh, these sums have 0.42 states per eV and atom at the Fermi level.", "The resistivity times λ is 13.8 × 10⁻¹⁶ Ω m² at 4° from a, 14.2 along b and 16.2 at 4° from the normal to the ab plane, with a harmonic mean of 14.7."]}, "run_times": {"this_property": ["r²SCAN single point with band energies, 8 runs (8 atoms, 250 k-points): from 9 s (bands at 134 k-points) to 28 s (bands at 1,305 k-points) on 16 vCPUs, summing to 2.3 min.", "BoltzTraP2, band interpolation and Boltzmann transport, 4 runs (8 atoms, 6 bands): from 5 s (134 irreducible k-points) to 36 s (2,610 irreducible k-points) on 4 vCPUs (AMD EPYC), summing to 56 s.", "Together these used 40 vCPU-minutes."]}}